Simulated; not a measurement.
{"formula": "YTiIr2", "space_group": "Fm-3m", "property": "relaxed structure and formation energy", "method": {"name": "r²SCAN", "program": "our DFT code", "known_error": "On alloys and other crystals with few anions or none in our tests, it missed measured formation enthalpies by 0.05 eV per atom and volumes by 1.5% on average. Its competing phases and elements may have used any of our builds. Put on one zero, their energies agreed within 0.13 meV per atom in nine of ten, but about one magnetic run in fifty ended in another state."}, "notes": ["A learned potential took the relaxation's first steps, and DFT finished it. No distortion of lower symmetry was looked for, except any that an order of spins or orbitals brings, so the crystal may be unstable against one.", "The values with spin–orbit coupling rest on a further run, with no atom moved and the spins started along c. All the others leave it out. In our tests on six compounds, our DFT code and VASP differed by 0.01 eV per atom on average in the coupling's effect on the formation energy.", "The hull is built from a list of measured and predicted phases of these elements, in the same method. Most of those were relaxed by a learned potential and then loosely by DFT, which in a few left the potential's cell as it was.", "In our tests the cohesive energies of 22 transition metals missed by 0.4 eV per atom on average, and a compound carries its elements' errors in proportion.", "The states at the Fermi level are averaged over about 0.1 eV.", "The formation energy is relative to hcp Y (ferromagnetic in r²SCAN, unlike the real metal; the moments lower that metal by about 40 meV per Y atom), ω-Ti (lower in r²SCAN than its usual form) and fcc Ir.", "Our list of phases has no other structure of this formula, so none was compared."], "caution": "Some of these results are doubtful; see the notes after them.", "structure": {"cell": {"a": 6.529}, "sites": [["Y", "4a", 0, 0, 0], ["Ti", "4b", 0.5, 0.5, 0.5], ["Ir", "8c", 0.25, 0.25, 0.25]], "relaxed_in": "r²SCAN", "before_relaxation": {"source": "a guess, made by putting other elements into a known structure and scaling its cell", "space_group": "Fm-3m", "cell": {"a": 6.551}, "sites": [["Y", "4a", 0, 0, 0], ["Ti", "4b", 0.5, 0.5, 0.5], ["Ir", "8c", 0.25, 0.25, 0.25]]}}, "values": {"formation_energy_eV_per_atom": -0.684, "energy_above_hull_meV_per_atom": 290, "cohesive_energy_eV_per_atom": 6.45, "band_gap_eV": 0.0, "states_at_fermi_level_per_eV_per_atom": 0.81, "unenhanced_sommerfeld_coefficient_mJ_per_K2_per_mol_of_atoms": 1.9, "density_g_per_cm3": 12.44, "volume_Å3_per_atom": 17.4, "magnetic_order": "ferromagnetic", "kind_of_order_is_decided_in_this_method": false, "net_moment_μB_per_formula_unit": 0.6, "formation_energy_with_spin_orbit_eV_per_atom": -0.666, "band_gap_with_spin_orbit_eV": 0.0, "dimensions_of_bonding": 3, "is_polar": false, "nearest_neighbours_Å": {"Ti–Ir": 2.83, "Y–Ir": 2.83}, "neighbours": {"Y": "8 Ir at 2.83 Å and 6 Ti at 3.26 Å", "Ti": "8 Ir at 2.83 Å and 6 Y at 3.26 Å", "Ir": "4 Y at 2.83 Å, 4 Ti at 2.83 Å and 6 Ir at 3.26 Å"}, "lowest_mixture_of_other_formulas": [{"formula": "Y2TiIr3", "space_group": "P6_3/mmc", "share_of_atoms": 0.75, "formation_energy_eV_per_atom": -0.98, "structure_is_by_analogy": true}, {"formula": "TiIr", "space_group": "Cmmm", "share_of_atoms": 0.25, "formation_energy_eV_per_atom": -0.957, "structure_is_from": "OQMD"}], "energy_above_that_mixture_meV_per_atom": 290}, "notes_on_the_results": {"notes": ["The magnetic order is undecided, since the lowest states are too close to rank with confidence. DFT often gives a metal weak moments that the real one lacks, so this one's may not be real.", "Its states at the Fermi level have no value with spin–orbit coupling, since the ground state and the further runs with it and without it don't all have the same net moment, which may or may not be the coupling's doing.", "The moments vanish in a run with spin–orbit coupling, so the magnetic order that is given may exist only without it."]}, "run_times": {"relaxation_and_ground_state": ["The learned potential PET-MAD, first guess at the structure, which DFT may not use (4 atoms): 12 s on 4 vCPUs (Intel Xeon).", "Our DFT code, r²SCAN single point, 20 runs: from 5 s (4 atoms, 864 k-points, light settings) to 20 s (8 atoms, 432 k-points, spin-polarised, light settings) on 4 vCPUs (AMD EPYC), summing to 3.5 min.", "Our DFT code, r²SCAN relaxation, 3 runs (4 atoms): from 8 s (8×8×8 k-mesh, 4 steps) to 18 s (15×15×15 k-mesh, 5 steps) on 4 vCPUs (AMD EPYC), summing to 41 s.", "Our DFT code, r²SCAN relaxation, 2 runs (4 atoms, 15×15×15 k-mesh, spin-polarised): 10 s (2 steps) and 15 s (4 steps) on 16 vCPUs (AMD EPYC).", "Our DFT code, r²SCAN single point with band energies (4 atoms, 15×15×15 k-mesh, bands at 108 k-points, spin-polarised): 16 s on 4 vCPUs (AMD EPYC).", "Our DFT code, r²SCAN single point with density of states (4 atoms, 2,000 k-points, spin-polarised): 15 s on 4 vCPUs (AMD EPYC).", "Our DFT code, r²SCAN+SOC single point with density of states, 2 runs (4 atoms, 2,000 k-points): 41 to 59 s each on 16 vCPUs (AMD EPYC).", "Our DFT code, r²SCAN+SOC single point with density of states (4 atoms, 2,000 k-points): 4.5 min on 16 vCPUs (AMD EPYC).", "Together these used 2.1 vCPU-hours."]}}